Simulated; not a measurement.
{"material": "amorphous Ti₀.₈Hf₀.₂O₁.₂₂N₀.₅₂ on Si", "family": "amorphous insulators on silicon, germanium and other cubic channels", "design": {"channel": "Si", "host": "Ti", "guest": "Hf", "share": 0.2, "nitrogen": 0.3}, "what": "one cell of amorphous Ti₀.₈Hf₀.₂O₁.₂₂N₀.₅₂", "formula": "Hf8Ti31N20O48", "method": "Quenched from the melt with the learned potential PET-MAD, which also gave the vibrations, and relaxed with its cell in r²SCAN (our DFT code). The gap with vibrations is from one snapshot, so its difference from the gap at rest is noisy. A gap is at Γ. It passes over one filled level for every 20 anions, and up to as many empty ones that are spread over fewer than ten atoms. The number of empty levels that are passed over is 0 in r²SCAN, 0 in HSE06, and in dielectric-dependent PBE0 0 at rest and 1 in the snapshot. So those four gaps may not all end on the same level. With no empty level passed over in each, and the same filled ones, the gaps would be 2.50, 3.42, 3.57 and 3.61 eV. Our DFT code is version 0.2.0, and VASP is version 6.6.1, in our patched build r10. PET-MAD gives forces in two ways, as the gradient of its energy and by a quicker direct prediction, which needn't agree with it. This cell was quenched with the gradient, and the glasses in the method's own check against measurements with the direct forces. The optical permittivity is from r²SCAN in VASP.", "check_against_measurements": {"summary": "This method failed its check, against internal photoemission from one group on 12 channels and photoemission from seven groups on silicon. Between channels, a change in the insulator's conduction edge over the channel's valence edge was 0.68 eV off (root mean square), where 0.5 was allowed and predicting no change gives 0.70. A change of insulator was 0.69 eV off for electrons, against 0.64, and 0.87 for holes, against 0.92. Without silica, both were about twice as far off as predicting no change. Against internal photoemission, the conduction edges of insulators other than silica lay 0.5 eV too low on silicon, on average, and 0.5 eV too high on germanium. Barriers for holes were 0.7 eV too high on average, and Al₂O₃'s and HfO₂'s on silicon 0.9 to 2.3 eV too high. Nine of the alloy channels weren't compared, SiGe among them. The channel's gap, which the barrier for electrons subtracts, is unchecked, as are the density, the permittivity and the bonds.", "properties": {}}, "caveats": ["By our own rule, a cell is partly crystallised if its cations' strongest Bragg peak is over half a perfect crystal's. Glassy ones have 0.15 to 0.4 of it, and some lie between.", "The hybrid's gaps of these glasses can miss those of real films by about 2 eV either way. Silica's is 9.9 eV against a measured 8.9 (Afanas'ev and Stesmans, 2000)."], "quench_ps": 14.4, "partly_crystallised": false, "density_g_cm3": 4.922, "optical_permittivity_zz": 5.711, "gap_ev": {"r2scan": 2.501, "hse06": 3.416, "dielectric_dependent_pbe0": 3.568, "dielectric_dependent_pbe0_with_vibrations": 3.713}, "cations": {"Hf": {"anions_around": 6.625, "median_bond_angstrom": 2.126}, "Ti": {"anions_around": 5.323, "median_bond_angstrom": 1.955}}, "largest_force_left_ev_angstrom": 0.038, "structure_from_learned_potential": {"lattice_angstrom": [[11.023, 0.0, 0.0], [0.0, 11.023, 0.0], [0.0, 0.0, 11.023]], "sites_fractional": [["Ti", 0.8892, 0.5161, 0.6282], ["Ti", 0.3605, 0.3032, 0.6119], ["Hf", 0.2625, 0.9317, 0.2512], ["Ti", 0.3331, 0.6913, 0.4417], ["N", 0.394, 0.579, 0.7956], ["Ti", 0.4554, 0.4051, 0.3826], ["O", 0.6787, 0.6868, 0.9351], ["Ti", 0.6129, 0.6097, 0.5374], ["N", 0.1901, 0.8176, 0.4011], ["O", 0.4763, 0.8051, 0.0761], ["O", 0.545, 0.0417, 0.0031], ["Ti", 0.1153, 0.1084, 0.397], ["O", 0.6782, 0.8708, 0.6631], ["Ti", 0.191, 0.6096, 0.0543], ["N", 0.0815, 0.031, 0.2493], ["O", 0.9707, 0.9245, 0.0552], ["O", 0.9683, 0.8179, 0.5533], ["O", 0.0447, 0.5706, 0.7047], ["N", 0.7911, 0.6103, 0.529], ["Ti", 0.1431, 0.8365, 0.5625], ["O", 0.8329, 0.5856, 0.7787], ["Ti", 0.5452, 0.749, 0.2249], ["N", 0.4764, 0.3223, 0.7436], ["N", 0.1038, 0.0121, 0.5694], ["O", 0.8162, 0.1243, 0.1987], ["Ti", 0.4118, 0.9326, 0.966], ["Ti", 0.4875, 0.6735, 0.9581], ["Ti", 0.9158, 0.9496, 0.8799], ["O", 0.6212, 0.6366, 0.7072], ["Hf", 0.9247, 0.3208, 0.4345], ["Hf", 0.7196, 0.2929, 0.2129], ["N", 0.472, 0.7543, 0.5666], ["N", 0.9227, 0.1331, 0.4559], ["N", 0.9125, 0.7853, 0.8292], ["N", 0.2801, 0.073, 0.3801], ["O", 0.2841, 0.4055, 0.489], ["Hf", 0.9696, 0.4251, 0.0943], ["O", 0.8999, 0.3705, 0.2589], ["O", 0.7758, 0.412, 0.0842], ["Ti", 0.4426, 0.1126, 0.3852], ["Hf", 0.4722, 0.4321, 0.1077], ["O", 0.6475, 0.7447, 0.4032], ["N", 0.8823, 0.0376, 0.7236], ["O", 0.016, 0.465, 0.511], ["Hf", 0.4937, 0.2038, 0.9068], ["Ti", 0.7511, 0.1095, 0.4244], ["O", 0.3665, 0.0745, 0.857], ["Ti", 0.9921, 0.232, 0.9085], ["O", 0.2662, 0.8834, 0.6884], ["N", 0.2413, 0.676, 0.6003], ["Ti", 0.9352, 0.9942, 0.5668], ["O", 0.1044, 0.2814, 0.3705], ["O", 0.6154, 0.1344, 0.2965], ["O", 0.4681, 0.5722, 0.4236], ["O", 0.573, 0.271, 0.0702], ["Ti", 0.2875, 0.451, 0.8743], ["Ti", 0.371, 0.7424, 0.7084], ["O", 0.5882, 0.4463, 0.5828], ["O", 0.653, 0.8826, 0.205], ["O", 0.1395, 0.4706, 0.9568], ["N", 0.4423, 0.8082, 0.855], ["O", 0.5537, 0.6043, 0.1523], ["O", 0.3686, 0.3344, 0.9669], ["Ti", 0.9988, 0.6419, 0.8575], ["O", 0.5805, 0.4012, 0.2677], ["Ti", 0.9634, 0.0823, 0.1336], ["Ti", 0.7412, 0.758, 0.8002], ["N", 0.4655, 0.2599, 0.4726], ["O", 0.4365, 0.017, 0.2232], ["O", 0.2398, 0.4174, 0.7093], ["O", 0.091, 0.9576, 0.8598], ["O", 0.1039, 0.516, 0.1933], ["Ti", 0.6607, 0.2972, 0.6594], ["O", 0.7813, 0.9392, 0.4549], ["Ti", 0.5905, 0.0249, 0.1667], ["Hf", 0.2083, 0.0547, 0.744], ["O", 0.6956, 0.1375, 0.5831], ["Ti", 0.8396, 0.7562, 0.441], ["N", 0.2655, 0.9426, 0.0547], ["Ti", 0.5358, 0.4892, 0.7634], ["O", 0.642, 0.1667, 0.7985], ["N", 0.2011, 0.5809, 0.395], ["N", 0.1433, 0.7122, 0.925], ["O", 0.1594, 0.7568, 0.1606], ["Ti", 0.1994, 0.4222, 0.3247], ["O", 0.2937, 0.1633, 0.629], ["O", 0.4005, 0.7863, 0.3035], ["Ti", 0.1702, 0.5205, 0.5837], ["O", 0.9155, 0.3753, 0.9046], ["O", 0.6974, 0.3929, 0.7903], ["O", 0.5652, 0.496, 0.9403], ["N", 0.3451, 0.3942, 0.2485], ["Ti", 0.127, 0.8643, 0.0054], ["O", 0.0339, 0.2459, 0.076], ["N", 0.3489, 0.5707, 0.0252], ["Hf", 0.7577, 0.5034, 0.9283], ["O", 0.9214, 0.5844, 0.0043], ["O", 0.5134, 0.9991, 0.4814], ["Ti", 0.717, 0.0281, 0.7359], ["O", 0.829, 0.3588, 0.6045], ["O", 0.1156, 0.1997, 0.8103], ["N", 0.9311, 0.7048, 0.3218], ["Ti", 0.0944, 0.6897, 0.3044], ["O", 0.893, 0.1111, 0.9593], ["O", 0.7363, 0.9255, 0.8719], ["Ti", 0.5915, 0.8644, 0.5168], ["O", 0.7467, 0.2824, 0.3977]]}, "structure_after_r2scan": {"lattice_angstrom": [[10.913, 0.079, -0.061], [0.079, 11.113, 0.057], [-0.061, 0.057, 11.016]], "sites_fractional": [["Ti", 0.8898, 0.514, 0.6309], ["Ti", 0.3604, 0.2998, 0.6095], ["Hf", 0.2677, 0.9313, 0.2496], ["Ti", 0.3351, 0.6925, 0.4405], ["N", 0.389, 0.5766, 0.7915], ["Ti", 0.4573, 0.408, 0.3833], ["O", 0.6788, 0.688, 0.9359], ["Ti", 0.6107, 0.6099, 0.5373], ["N", 0.1934, 0.8172, 0.3992], ["O", 0.4838, 0.8077, 0.0769], ["O", 0.5472, 0.0424, 0.0062], ["Ti", 0.1145, 0.1075, 0.3956], ["O", 0.6721, 0.8715, 0.6656], ["Ti", 0.1901, 0.6083, 0.058], ["N", 0.077, 0.0311, 0.249], ["O", 0.9704, 0.9237, 0.0523], ["O", 0.9698, 0.8182, 0.5528], ["O", 0.0459, 0.5693, 0.7064], ["N", 0.7907, 0.6142, 0.5329], ["Ti", 0.1448, 0.8375, 0.561], ["O", 0.8323, 0.5859, 0.7794], ["Ti", 0.5505, 0.748, 0.2274], ["N", 0.4824, 0.3186, 0.7375], ["N", 0.1054, 0.0107, 0.5668], ["O", 0.8064, 0.1217, 0.183], ["Ti", 0.4141, 0.9338, 0.9669], ["Ti", 0.489, 0.6754, 0.9655], ["Ti", 0.9139, 0.9469, 0.8777], ["O", 0.6155, 0.6354, 0.7089], ["Hf", 0.9245, 0.3198, 0.4377], ["Hf", 0.7212, 0.2918, 0.2122], ["N", 0.47, 0.7538, 0.5637], ["N", 0.9193, 0.132, 0.4555], ["N", 0.9109, 0.7849, 0.825], ["N", 0.2797, 0.0703, 0.3764], ["O", 0.2892, 0.4116, 0.4896], ["Hf", 0.9706, 0.4223, 0.0953], ["O", 0.9017, 0.3633, 0.2596], ["O", 0.7763, 0.4124, 0.085], ["Ti", 0.4424, 0.1132, 0.3832], ["Hf", 0.4722, 0.4329, 0.1064], ["O", 0.6477, 0.746, 0.4028], ["N", 0.8795, 0.0343, 0.7204], ["O", 0.0165, 0.4637, 0.5125], ["Hf", 0.4956, 0.2031, 0.908], ["Ti", 0.744, 0.1134, 0.4323], ["O", 0.37, 0.0734, 0.8554], ["Ti", 0.9959, 0.2333, 0.9082], ["O", 0.2672, 0.8812, 0.6875], ["N", 0.2405, 0.6761, 0.5988], ["Ti", 0.9352, 0.9933, 0.5654], ["O", 0.1072, 0.2798, 0.3763], ["O", 0.6163, 0.1335, 0.301], ["O", 0.4713, 0.5768, 0.417], ["O", 0.5727, 0.2717, 0.0699], ["Ti", 0.2816, 0.4539, 0.8725], ["Ti", 0.3715, 0.7386, 0.7091], ["O", 0.5852, 0.4487, 0.581], ["O", 0.6584, 0.882, 0.2083], ["O", 0.1377, 0.4699, 0.9618], ["N", 0.4374, 0.8061, 0.8585], ["O", 0.5543, 0.6053, 0.1514], ["O", 0.369, 0.3379, 0.9604], ["Ti", 0.9976, 0.6406, 0.8571], ["O", 0.5793, 0.4002, 0.2654], ["Ti", 0.9612, 0.0807, 0.1288], ["Ti", 0.7387, 0.757, 0.7997], ["N", 0.4643, 0.2598, 0.4681], ["O", 0.4419, 0.0164, 0.2249], ["O", 0.2394, 0.4132, 0.7086], ["O", 0.0933, 0.9533, 0.8567], ["O", 0.1016, 0.5162, 0.1961], ["Ti", 0.6575, 0.2963, 0.669], ["O", 0.7768, 0.9407, 0.4589], ["Ti", 0.6002, 0.0253, 0.1684], ["Hf", 0.2109, 0.053, 0.7422], ["O", 0.6896, 0.1412, 0.5894], ["Ti", 0.8378, 0.7584, 0.4419], ["N", 0.2668, 0.9415, 0.0541], ["Ti", 0.5336, 0.4909, 0.7631], ["O", 0.6479, 0.1674, 0.8071], ["N", 0.1989, 0.5831, 0.3966], ["N", 0.1418, 0.7098, 0.9265], ["O", 0.16, 0.756, 0.1597], ["Ti", 0.1975, 0.4243, 0.3274], ["O", 0.2931, 0.1611, 0.6249], ["O", 0.4029, 0.7867, 0.301], ["Ti", 0.1704, 0.5223, 0.583], ["O", 0.917, 0.3763, 0.905], ["O", 0.6978, 0.3955, 0.793], ["O", 0.5642, 0.4995, 0.9404], ["N", 0.3428, 0.3996, 0.2483], ["Ti", 0.1277, 0.8633, 0.003], ["O", 0.0348, 0.2434, 0.0761], ["N", 0.3491, 0.5729, 0.0235], ["Hf", 0.7575, 0.5043, 0.9295], ["O", 0.9217, 0.5825, 0.0047], ["O", 0.5123, 0.0025, 0.487], ["Ti", 0.7132, 0.0279, 0.7364], ["O", 0.83, 0.3597, 0.6051], ["O", 0.1173, 0.1967, 0.8078], ["N", 0.9288, 0.7071, 0.3226], ["Ti", 0.094, 0.6951, 0.3052], ["O", 0.8989, 0.111, 0.9513], ["O", 0.7366, 0.926, 0.8733], ["Ti", 0.5896, 0.865, 0.5163], ["O", 0.7457, 0.282, 0.3985]]}, "run_times": ["r²SCAN and HSE06 on the channel's crystal in our DFT code (8 atoms): 26 s on 16 vCPUs (Intel Xeon).", "melt and quench of the insulator on the channel with PET-MAD, 10 runs (225 atoms): 526 to 1,577 s each on 16 vCPUs (AMD EPYC, Intel Xeon).", "r²SCAN relaxation of the stack in our DFT code, 10 runs (225 atoms): 147 to 500 s each on 16 vCPUs (Intel Xeon).", "melt, quench and vibrations of the glass with PET-MAD, on its energy's gradient, 6 runs (107 atoms): 3,685 to 4,934 s each on 4 vCPUs (AMD EPYC).", "r²SCAN relaxation of the glass in our DFT code, 5 runs (107 atoms): 174 to 924 s each on 16 vCPUs (AMD EPYC, Intel Xeon).", "levels of the glass in our DFT code, once with HSE06 and twice with dielectric-dependent PBE0, 5 runs (107 atoms): 332 to 350 s each on 16 vCPUs (AMD EPYC).", "r²SCAN relaxation of the glass in our DFT code, with no result: 297 s on 16 vCPUs (AMD EPYC)."]}